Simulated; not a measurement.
{"formula": "Ti6Pb2O", "space_group": "P-3m1", "property": "optical response and colour of a metal", "method": {"name": "r²SCAN", "program": "dft", "known_error": "In our tests on 21 metals, its reflectance near 633 nm missed the measured one by 4 percentage points in the median, but by 19 to 28 in copper, TiN and AuAl₂, and in an earlier test by 38 in VN."}, "notes": ["The spectrum is that of independent particles, without local fields or spin–orbit coupling. The free electrons' damping isn't calculated, but taken as 0.1 eV. The transitions between bands are smeared by 0.1 eV, and their lifetimes, which would smooth peaks and dips, are left out.", "A reflectance is a flat surface's at normal incidence, and the colour is that of its mirror reflection in daylight. They and ε are means over polarisations. The film is free-standing and has that mean ε, and the sunlight is AM1.5G. The sphere is far smaller than the wavelength, and a value for a range is a mean over photon energy. The dip is the lowest clear local minimum from 390 to 750 nm, and its place is only rough.", "These are the figures of the magnetic order that is given, and can change much with that order. The plasma energy and colour can be far off if the moments are false. Its magnetic order, with its orbitals, has less symmetry than the structure, and so adds to any difference between polarisations. Domains, or warmth, would average that part out.", "The lowest plasmon is taken as the first energy at which ε₁ rises through zero with an ε₂ under 2, or under 5 if that zero is sharp. The strongest peak of energy loss can lie far higher. Over 8 eV ε₁ often grazes zero, so the plasmon can be many eV wide, and another zero could have counted. Its energy hasn't been tested against measurement."], "caution": "The crystal's structure or ground state is in some doubt; see the notes after the results.", "structure": {"cell": {"a": 5.992, "c": 4.808}, "sites": [["Ti", "6i", 0.1612, 0.8388, 0.2655], ["Pb", "2d", "1/3", "2/3", 0.7626], ["O", "1a", 0, 0, 0]], "relaxed_in": "r²SCAN", "starting_structure": "a calculated one from the Open Quantum Materials Database"}, "values": {"unscreened_plasma_energy_of_free_electrons_eV": 2.15, "least_unscreened_plasma_energy_over_polarisations_eV": 1.76, "polarisation_of_plasmon_and_onset": "along c", "lowest_plasmon_eV": 16.14, "interband_onset_eV": null, "reflectance_percent": {"450 nm": 47, "550 nm": 47, "633 nm": 51, "650 nm": 51}, "permittivity_at_633_nm": {"ε1": 1.3, "ε2": 18}, "dip_in_reflectance": {"wavelength_nm": 410, "reflectance_percent": 42}, "interband_ε2": {"0.5 eV": 72, "0.75 eV": 50, "1 eV": 35, "1.25 eV": 30, "1.5 eV": 22, "2 eV": 17, "3 eV": 12, "5 eV": 11}, "colour_CIELAB": {"L*": 75, "a*": 2, "b*": 2, "C*": 3}, "sunlight_absorbed_by_an_opaque_piece_percent": 46, "daylight_through_a_10_nm_film_percent": 28, "width_of_hyperbolic_range_eV": 0.0, "absorption_of_a_small_sphere_in_water_um2_per_um3": {"400 to 700 nm": 15, "700 to 1350 nm": 5.5}, "mean_interband_ε2_from_800_to_2500_nm": 40}, "ground_state": {"method": "r²SCAN", "program": "dft", "energy_above_hull_meV_per_atom": 0, "magnetic_order": "antiferromagnetic", "kind_of_order_is_decided_in_this_method": false}, "notes_on_the_results": {"notes": ["The free electrons' plasma energy is 2.15 eV (1.8 across c and 2.7 along c). The plasmon is given for light polarised along c, where the crystal conducts best. That polarisation's ε₁ first rises through zero at 0.36 eV, but with an ε₂ of 100 that is too damped to count as a plasmon. The lowest zero that is sharp, or has little loss, is the plasmon at 16.14 eV.", "For light polarised along c, the ε₂ of the transitions between bands is already over 1 at 0.3 eV, the lowest energy that is looked at, so no onset is given. A clear window, in which it stays under 1 just above the plasmon, is looked for only where the plasmon lies under 5 eV.", "At 633 nm, by axis, ε is 3.3 + 17i across c and −2.6 + 19i along c. Depending on the polarisation, it reflects 48% across c and 55% along c, a contrast of 8 points by the unrounded values.", "The absorption of a small sphere of it in water has no strong, clear peak between 0.5 and 5 eV, but rises to 45 μm² per μm³ by 5 eV. The sphere's plasmon needs ε₁ near −3.5 and a small ε₂.", "From 1.62 eV to 2.91 eV, ε₁ is negative for one polarisation and positive for another, and that is the widest of several such stretches. But to count as hyperbolic it has to be larger in size than ε₂ in both, and no such range is 0.05 eV wide. Within that stretch it comes nearest at 1.88 eV, where ε is 3.3 + 17i across c and −3.8 + 21i along c.", "The remaining notes are on the crystal's structure and ground state.", "The magnetic order is undecided, since the lowest states are too close to rank with confidence. DFT often gives a metal weak moments that the real one lacks, so this one's may not be real.", "In its magnetic order, a distortion strains the crystal by up to 0.4% and shifts atoms by up to 0.03 Å, which is averaged out in the structure that is given."]}, "run_times": {"this_property": ["r²SCAN single point with independent-particle optics (9 atoms, 576 k-points, 75 empty bands, spin-polarised): 1.7 h on 16 vCPUs (AMD EPYC)."]}}